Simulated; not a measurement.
{"formula": "Bi2IrS4Br", "space_group": "C2/m", "property": "refractive index and optical absorption", "method": {"name": "r²SCAN+rVV10 by independent particles, moved to HSE06's gap, without excitons, local fields, phonons or spin–orbit coupling", "program": "dft", "known_error": "In our tests on 54 crystals with direct gaps over 1.2 eV, it missed the refractive index measured below the gap by 3% on average, while Abbe numbers were about a quarter too high, and absorption near the edge was often only half the measured."}, "notes": ["Local fields would lower the index and the absorption most for light polarised perpendicular to its layers. In our tests on four layered semiconductors, that index less the one within the layers was 0.2 to 0.6 too high, so a large birefringence may be half the real one, and a small one many times too small or of the wrong sign. If p, d or f levels of Bi and Ir form a band edge, spin–orbit coupling mixes them, which can brighten a weak or forbidden transition, though not one that parity forbids, and can shrink the spread between polarisations.", "The onsets share the error of HSE06's gap. In our tests on nine compounds of Pd, Pt or Ir without moments, none an oxide, fluoride or chloride, HSE06 missed the measured gap by 0.3 eV on average, either way.", "Coordinates of k are in the reciprocal axes of the conventional cell."], "caution": "Some of these results are doubtful; see the notes after them.", "structure": {"cell": {"a": 11.306, "b": 3.752, "c": 10.098, "beta": 115.67}, "sites": [["Bi", "4i", 0.184, 0, 0.7606], ["Ir", "2a", 0, 0, 0], ["S", "4i", 0.1555, 0, 0.2525], ["S", "4i", 0.3833, 0, 0.0343], ["Br", "2d", 0, 0.5, 0.5]], "relaxed_in": "r²SCAN+rVV10", "starting_structure": "a calculated one from the Open Quantum Materials Database"}, "values": {"refractive_index_at_long_wavelengths": 3.11, "electronic_permittivity": 9.69, "refractive_index_at_589_nm": 3.63, "refractive_index_at_589_nm_by_polarisation": {"at 14° from c": 3.2, "at 40° from a": 3.69, "along b": 3.98}, "birefringence_at_long_wavelengths": 0.56, "birefringence_at_589_nm": 0.78, "abbe_number": null, "onset_of_direct_absorption_at_1_per_μm_eV": 2.24, "onset_above_band_gap_eV": 0.79, "onset_of_direct_absorption_at_10_per_μm_eV": 2.48, "direct_absorption_at_589_nm_per_μm": 0, "efficiency_of_an_ideal_solar_cell_0.5_μm_thick_by_direct_absorption_percent": 10.2}, "ground_state": {"method": "r²SCAN+rVV10", "program": "dft", "energy_above_hull_meV_per_atom": 57, "magnetic_order": "none"}, "notes_on_the_results": {"notes": ["Every transition is moved up by 0.66 eV, which makes the least direct gap 2.20 eV, as in HSE06. The band gap in HSE06 is 1.45 eV, and without phonons nothing is absorbed between the two.", "The transition across r²SCAN+rVV10's least direct gap, at a point near k = (0.53, 0.15, −0.42), is weak: its Kane energy 2|p|²/m is 0.17 eV, as a mean over polarisations. The first transition at that point whose mean Kane energy is 1 eV or more lies 0.91 eV higher.", "Some polarisation reaches 1 per μm at 2.22 eV, and at 2.33 eV all of them do, a spread of 0.12 eV. The first polarisation lies at 43° from c and the last at 13° from a, 85° apart.", "Up to 9 eV, the mean ε₂, smoothed by 0.1 eV, has a peak of 16 at 4.4 eV.", "The mean index rises by 0.6440 from 656 to 486 nm, for an Abbe number of 4.1, which doesn't count, since the crystal absorbs at or near those wavelengths.", "Sunlight (AM1.5G) offers 30.9 mA/cm² above the band gap of 1.45 eV, of which a film 500 nm thick on a mirror, with no reflection at its front, absorbs 9.9 by direct transitions. With only the radiative loss of a perfect absorber with that gap, a film's efficiency would be 10.2%. With so indirect a gap a real film also absorbs with a phonon's help, as silicon does, and could be far more efficient.", "Spin–orbit coupling, which is left out, narrows the least direct gap by 0.45 eV, and may move the onsets by as much. The absorption at 589 nm could then be much stronger. A solar cell's efficiency could be far from this one.", "The remaining notes are on the crystal's structure and ground state.", "In our tests on compounds of Rh, Ir, Pd, Pt or Au with oxygen or a halogen, so narrow a gap in r²SCAN+rVV10 was typically 45 to 65% narrower than HSE06's, which may itself be too wide."]}, "run_times": {"this_property": ["HSE06 single point with band energies (8 atoms, 100 k-points, bands at 8 k-points): 27 s on 16 vCPUs (Intel Xeon).", "r²SCAN+rVV10 single point with independent-particle optics (8 atoms, 180 k-points, 80 bands, k·p interpolation between the k-points): 73 s on 4 vCPUs (Intel Xeon).", "r²SCAN+rVV10 single point with independent-particle optics (8 atoms, 180 k-points, 1 k-point for the optics, 20 empty bands): 48 s on 4 vCPUs (Intel Xeon).", "Together these used 15 vCPU-minutes."]}}